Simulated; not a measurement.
{"formula": "La3AlGe2", "space_group": "Pnma", "property": "Bader charges", "method": {"name": "r²SCAN, with Bader's analysis of the density", "program": "our DFT code", "known_error": "In our tests on over 100 crystals, our DFT code's and VASP's mean charges of an element differed by 0.01 e in the median, and by about 0.3 e at most, in perchlorates, where our DFT code's match a calculation with all the electrons."}, "notes": ["Sites are numbered by element in the order of the structure's list, and are given only where an element's atoms differ by 0.05 e or more.", "A Bader charge is not an oxidation state: in a salt it's usually smaller, and in an alloy it also counts how the atoms share the space.", "Our own script averages the atoms' charges, and gives any maximum of the density on a bond between two like atoms of a non-metal or metalloid to those atoms.", "Electrons between the atoms, as in an electride, count as an atom's unless the density has a maximum there.", "The remaining notes are on the crystal's structure and ground state.", "r²SCAN can give a metal moments that are too large, or that the real one lacks, and can choose the wrong order."], "caution": "The crystal's structure or ground state is in some doubt; see the notes after the results.", "structure": {"cell": {"a": 12.362, "b": 4.33, "c": 12.416}, "sites": [["La", "4c", 0.0629, 0.25, 0.1149], ["La", "4c", 0.191, 0.25, 0.7966], ["La", "4c", 0.3809, 0.25, 0.0616], ["Al", "4c", 0.1379, 0.25, 0.3648], ["Ge", "4c", 0.304, 0.25, 0.4878], ["Ge", "4c", 0.4641, 0.25, 0.8165]], "relaxed_in": "r²SCAN", "starting_structure": "a calculated one from the Alexandria database"}, "values": {"mean_charges_e": {"La": 1.2, "Al": 0.49, "Ge": -2.05}, "charges_of_unlike_sites_e": {"La1": 1.24, "La2": 1.15, "La3": 1.22}, "mean_basin_volumes_Å3": {"La": 26.8, "Al": 17.3, "Ge": 34.2}}, "ground_state": {"method": "r²SCAN", "program": "our DFT code", "energy_above_hull_meV_per_atom": 67, "magnetic_order": "antiferromagnetic", "kind_of_order_is_decided_in_this_method": false}, "notes_on_the_results": {"notes": ["The remaining notes are on the crystal's structure and ground state.", "The magnetic order is undecided, since the lowest states are too close to rank with confidence."]}, "run_times": {"this_property": ["Our DFT code, r²SCAN single point with Bader charges (24 atoms, 144 k-points, spin-polarised): 3.4 min on 16 vCPUs (Intel Xeon)."]}}